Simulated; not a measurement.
{"title": "the first reaction of Cl• near the Ge–Si dimer bond of (*Si)₂(*SiCl)GeCl, on Si₀.₅Ge₀.₅(100)-(2×1), with one Cl on each dimer atom, at site 2", "sort": "an etchant's first reaction at a bond", "process": "chemical etching, by neutral molecules or atoms in a vacuum, with no ions, light or solvent", "equation": "the surface + Cl(g) → Cl (on its neighbour Si53), with the surface's Ge45–Si53 parted", "notation": "A star marks an atom that is bound to the rest of the solid, a dot a dangling bond, and (g) one molecule or atom in the gas.", "surface": "Si₀.₅Ge₀.₅(100)-(2×1), with one Cl on each dimer atom.", "molecules": ["Cl, chlorine atom"], "method": {"slab": "The slab was cut from the bulk crystal, with 7 atomic layers and an H-capped back. The lowest 2 layers and their H are held. For this record DFT relaxed all but the 32 held atoms of the slab's 80 (Ge₂₈Si₂₈H₁₆Cl₈), in a periodic cell of 11.07 by 11.07 Å at 90° (1.22 nm²) that is 27.5 Å high.", "dft": "Plane-wave PAW DFT, with a cutoff of 510 eV (around which the plane waves fade out), a 2×2 mesh of k-points shifted from Γ by 0.5 and 0.5 of a step, Gaussian smearing of 0.01 eV and a dipole correction. Each gas is one molecule in a box, at the same cutoff. Structures were converged on r²SCAN+rVV10's own forces, to 0.03 eV/Å unless a doubt says otherwise, by our optimiser, in which a learned potential only chooses the next point. Each energy is then a single point with a search for lower electronic states, magnetic ones included. The values in HSE06-D3(BJ), rev-vdW-DF2 and RPBE are such single points on r²SCAN+rVV10's structures, and not those methods' own minima or saddles. RPBE has no dispersion term, so can put a state that dispersion binds, as it does a large adsorbed molecule, far too high.", "search": "Paths were searched with the potential PET-MAD (PET-MAD-S 1.6, learned from r²SCAN without spin), with D3(BJ) added. From 2 choices of reacting atoms it relaxed 95 poses with the bonds half made, tried to climb from 2 of them to saddles, and drove the bonds from 10 other starts, and found 10 paths, repeats included. The choices were of these sorts: at the reacting atom; at its neighbour. One of the lowest paths was then tried in DFT. A lower path, or another reaction altogether, may exist. Any barrier between the gas and the path's start wasn't searched for in DFT. Beside those counts, a second search from 22 new starts, with another learned potential, offered DFT one further path. Paths that begin after some other reaction were refused. DFT also relaxed an adsorbed form that an earlier search had met on this surface, for this step or another. That gave the adsorbed complex, in which the gas lies 6.8 Å from the nearest of the surface's reacting atoms.", "clusters": "A value “on a cluster” is the slab's in HSE06-D3(BJ), plus the named method's less HSE06-D3(BJ)'s on H15Cl2Ge4Si5, which is cut from each structure around the reacting atoms, with H on its 15 cut bonds. A gas is its own cluster. Those runs are the DFT code's, all-electron and scalar-relativistic, with the functionals in x2c-TZVPPall with added diffuse functions, and with no counterpoise correction. Whatever the cluster leaves out, such as most of a molecule's binding by dispersion, stays the hybrid's.", "zero_point_terms": "They are harmonic, from the vibrations of 6 atoms at and around the reacting bonds, with all the others held.", "warnings": "The optimiser's points go through the program's interface for dynamics, which can warn of a trajectory's energy whenever the search jumps to an unrelated structure. A real change of electronic state at a given structure shows against its single point, and is then listed as a doubt."}, "known_errors": ["For five abstractions of H from silanes and germane by H or Br atoms in the gas, whose measured activation energies are 0.03 to 0.22 eV, r²SCAN+rVV10 and HSE06-D3(BJ) gave no barrier, and CCSD(T) on r²SCAN+rVV10's paths was 67% too low, so all missed our mark. The highest step of one atom's removal didn't predict the measured activation energies of eight whole etches of Si and SiO₂, and missed our mark. Three of those, all by halogens or their atoms, had a stage for which no path to a stable product was found, and the other five were off by 0.8 eV on average (about 80%).", "In a random 44 steps with a whole barrier, a harder search from another seed moved that by a mean 0.04 eV (3%), and lowered no highest saddle by over 0.05 eV, but in two it found only a barrier 0.3 or 0.5 eV (5 or 48%) higher. Of eight with a partial or stray path, it lowered one by 1.05 eV (75% of those barriers' mean). Of 11 with no barrier, it gave a saddle in one. ", "Energies are electronic ones, extrapolated to no smearing, with no zero-point, thermal or entropy terms and no spin–orbit coupling. They hold for this slab and coverage, and the slab's size wasn't varied for this case.", "Only this bond was searched, so the etchant may react more easily at another. "], "doubts": ["Semilocal DFT spreads an unpaired electron too widely, which usually lowers a radical's barriers, and can remove them.", "Spin–orbit coupling is left out. It lowers a free halogen atom more than a bound one, so energies from the gas are too low, slightly for Cl and most for I.", "The alloy is one random arrangement, with each layer half Ge and every dimer Si–Ge, whereas Ge gathers at a real face.", "Some of these results are doubtful; see the notes after them."], "reacting_bonds": {"mechanism_searched": "A search for the cleavage of just this bond found no path from the whole etchant and surface. So this one asked only for the radical's binding to either of its atoms, and the equation tells what followed.", "how_the_search_began": "at its neighbour", "bonds_to_form": ["Si53–Cl81"]}, "outcome": "No barrier was found along this path. DFT followed it downhill to the reacted state. It starts 0.21 eV below the reactants apart, with the gas's nearest atom 3.6 Å from one of the surface's. The gas can also stay whole, as the adsorbed complex, and the barrier from that is unknown.", "values": [{"quantity": "barrier from the path's start to its end", "definition": "No saddle was found, in r²SCAN+rVV10. The other methods didn't test that.", "eV": {"r²SCAN+rVV10": 0.0}}, {"quantity": "adsorption energy", "definition": "The energy of the adsorbed complex less that of the reactants apart. It's negative where the gas binds, before it reacts. Only places near the reacting sites were searched.", "eV": {"r²SCAN+rVV10": -0.31, "HSE06-D3(BJ)": -0.23, "rev-vdW-DF2": -0.43, "RPBE": -0.13, "ωB97M-V on a cluster": -0.22}, "agreement": "The slab's 3 methods with dispersion agree on the sign, and span 0.20 eV, or 65% of r²SCAN+rVV10's value. RPBE, without dispersion, has the same sign as r²SCAN+rVV10.", "zero_point_term_to_add_eV": {"r²SCAN+rVV10": 0.01}}, {"quantity": "reaction energy", "definition": "The energy of the path's end less that of the reactants apart. It's negative where the step releases energy. The product is the minimum in which this path ends, and may not be the lowest.", "eV": {"r²SCAN+rVV10": -1.67, "HSE06-D3(BJ)": -1.52, "rev-vdW-DF2": -1.86, "RPBE": -1.13, "ωB97M-V on a cluster": null}, "agreement": "The slab's 3 methods with dispersion agree on the sign, and span 0.34 eV, or 20% of r²SCAN+rVV10's value. RPBE, without dispersion, has the same sign as r²SCAN+rVV10.", "zero_point_term_to_add_eV": {"r²SCAN+rVV10": 0.02}}], "notes": ["HSE06-D3(BJ)'s values, and those on a cluster that build on them, are less sure, since the program warned of the path's end (dispersion reference change).", "ωB97M-V on a cluster gave no energy for the path's end. A closed shell or a doublet on the cluster can't stand for the slab's spin."], "states": {"about": "All of these are r²SCAN+rVV10's, unless a key names another method. An atom's number is its place in the cell, and a bonded neighbour is any atom within about 1.3 times the sum of the covalent radii, which at a saddle can be a mere contact. Energies count from the surface before the step, with any arriving gas far away. Bader's charges are left out where their basins were doubtful, and on a slab with covalent bonds between like atoms, where their signs can mislead. Löwdin's are on another scale, and are too positive by the electrons that their orbitals miss, as their mean shows. Atoms' moments are Hirshfeld's. A slab's gap and edges are those of the whole thin slab at its k-points, surface states and underside included, so they aren't the material's own. Those points omit Γ, so they can overstate even the slab's gap, and serve only to compare states. The dipole is the whole cell's, and is positive where its positive end is on top.", "in_order": [{"state": "the surface before the step", "is": "a minimum", "bonded_neighbours_Å": {"Si53": "Cl77 2.04, Ge46 2.38, Ge45 2.39, Ge50 2.46"}, "loewdin_charges_e": {"Si53": 0.45, "mean of all atoms": 0.04}, "gap_eV": {"r²SCAN+rVV10": 1.48, "HSE06-D3(BJ)": 1.89}, "band_edges_from_the_vacuum_eV": {"r²SCAN+rVV10": {"highest_filled": -6.31, "lowest_empty": -4.83}, "HSE06-D3(BJ)": {"highest_filled": -6.61, "lowest_empty": -4.71}}, "dipole_e_Å": -0.9}, {"state": "the arriving gas", "is": "an atom of Cl", "bonded_neighbours_Å": {"Cl81": "none"}, "loewdin_charges_e": {"Cl81": 0.01, "mean of all atoms": 0.01}, "moments_muB": {"molecule": 1.0, "Cl81": 1.0}}, {"state": "the adsorbed complex", "is": "a minimum off the path, the lowest that was found with the gas whole, which may lie at another site", "energy_eV": -0.31, "lengths_Å": {"Cl81–Cl78": 2.75, "Cl81–Cl75": 3.48}, "bonded_neighbours_Å": {"Cl75": "Si51 2.04", "Cl78": "Ge54 2.19", "Cl81": "none"}, "loewdin_charges_e": {"Cl75": -0.14, "Cl78": -0.12, "Cl81": -0.17, "mean of all atoms": 0.04}, "moments_muB": {"cell": 1.0, "Cl81": 0.75, "Cl78": 0.13}, "gap_eV": {"r²SCAN+rVV10": 0.26, "HSE06-D3(BJ)": 0.78}, "dipole_e_Å": -1.18}, {"state": "the path's start", "is": "no minimum, but the point from which DFT's free relaxation began, as the potential's search placed it", "energy_eV": -0.21, "lengths_Å": {"Si53–Cl81": 4.96}}, {"state": "the path's end", "is": "a minimum", "energy_eV": -1.67, "lengths_Å": {"Si53–Cl81": 2.09}, "bonded_neighbours_Å": {"Si53": "Cl77 2.06, Cl81 2.09, Ge46 2.44, Ge50 2.47", "Cl81": "Si53 2.09"}, "loewdin_charges_e": {"Si53": 0.63, "Cl81": -0.2, "mean of all atoms": 0.04}, "moments_muB": {"cell": 1.0, "Ge45": 0.35}, "gap_eV": {"r²SCAN+rVV10": 0.25, "HSE06-D3(BJ)": 0.55}, "dipole_e_Å": -0.92, "other_bonds_since_the_reactants": "Ge45–Si53 parted"}]}, "structures": {"about": "Positions in Å of the reacting groups and the atoms that hold them, with the vacuum along +z. The minima and saddles are r²SCAN+rVV10's. The slab is periodic in its plane, so two bonded atoms may be printed a cell apart.", "the path's start": "Ge45 9.66 4.23 13.87; Ge46 12.36 6.97 13.92; Ge50 8.81 7.78 15.10; Si53 10.55 6.04 15.16; Cl77 11.01 5.59 17.10; Cl81 11.05 8.13 19.63", "the path's end": "Ge45 9.71 4.31 13.86; Ge46 12.32 6.94 14.02; Ge50 8.69 7.79 15.13; Si53 10.68 6.44 15.75; Cl77 10.95 4.70 16.81; Cl81 11.12 7.80 17.28"}, "notes_on_the_results": {"doubts": ["By the path's end, Ge45–Si53 parted too. The search didn't ask for that, and the energies include it.", "The single point of the path's end has a force of 0.29 eV/Å, where the run that made its structure had 0.02.", "The program warned of the electronic state or energy of the path's end (changed spin)."]}, "run_times": ["search for the step's paths with the learned potential PET-MAD and D3(BJ), 2 runs (81 atoms): 427 to 2,612 s each on 16 vCPUs (AMD EPYC).", "starts for a second search with the learned potential PET-MAD and D3(BJ), 2 runs (81 atoms): 122 to 283 s each on 8 vCPUs (AMD EPYC).", "searches for saddles and their ends with a learned potential, and not DFT, 2 runs (81 atoms): 46 to 133 s each on one shared H100.", "r²SCAN+rVV10 relaxation, with the learned potential PET-MAD choosing the steps, 7 runs (80 to 81 atoms): 54 to 1,522 s each on 16 vCPUs (AMD EPYC, AMD EPYC 9755, Intel Xeon, Intel Xeon Platinum 8259CL).", "r²SCAN+rVV10 single point, with a search for lower electronic states, 9 runs (80 to 81 atoms): 100 to 1,583 s each on 16 vCPUs (AMD EPYC, Intel Xeon, Intel Xeon 6975P-C).", "r²SCAN+rVV10 relaxation of a molecule in the DFT code, with the learned potential PET-MAD choosing the steps (1 atoms): 75 s on 8 vCPUs (AMD EPYC).", "r²SCAN+rVV10 single point of a molecule in the DFT code, with a search for lower electronic states (1 atoms): 127 s on 8 vCPUs (AMD EPYC).", "r²SCAN+rVV10 search for saddles and their ends in the DFT code, with the learned potential PET-MAD choosing the steps, 2 runs (81 atoms): 1,587 to 3,309 s each on 16 vCPUs (AMD EPYC 9755, Intel Xeon).", "search for the lowest product with the learned potential PET-MAD and D3(BJ) (81 atoms): 232 s on 16 vCPUs (AMD EPYC).", "rev-vdW-DF2 single point of a molecule in the DFT code, with a search for lower electronic states (1 atoms): 102 s on 8 vCPUs (AMD EPYC).", "RPBE single point of a molecule in the DFT code, with a search for lower electronic states (1 atoms): 35 s on 8 vCPUs (AMD EPYC).", "HSE06-D3(BJ) single point of a molecule in the DFT code, with a search for lower electronic states (1 atoms): 33 s on 8 vCPUs (AMD EPYC).", "rev-vdW-DF2 single point, with a search for lower electronic states, 3 runs (80 to 81 atoms): 73 to 297 s each on 16 vCPUs (AMD EPYC, AMD EPYC 9755).", "RPBE single point, with a search for lower electronic states, 3 runs (80 to 81 atoms): 45 to 163 s each on 16 vCPUs (AMD EPYC, AMD EPYC 9755, Intel Xeon 6975P-C).", "HSE06-D3(BJ) single point, with a search for lower electronic states (80 atoms): 18 s on one H200.", "HSE06-D3(BJ) single point, with a search for lower electronic states (81 atoms): 667 s on 16 vCPUs (Intel Xeon 6975P-C).", "r²SCAN+rVV10 force constants by finite differences in the DFT code, 6 runs (80 to 81 atoms): 874 to 2,451 s each on 16 vCPUs (AMD EPYC, AMD EPYC 9755, Intel Xeon, Intel Xeon 6975P-C).", "r²SCAN+rVV10 force constants by finite differences in the DFT code (1 atoms): 80 s on 8 vCPUs (AMD EPYC).", "HSE06-D3(BJ) single point, with a search for lower electronic states (81 atoms): 24 s on one H100.", "single points on a second search's paths with the learned potential PET-MAD and D3(BJ) (81 atoms): 26 s on 4 vCPUs (AMD EPYC).", "rev-vdW-DF2 single points on 2 structures in the DFT code, with a search for lower electronic states (81 atoms): 422 s on 16 vCPUs (AMD EPYC 9755).", "RPBE single points on 2 structures in the DFT code, with a search for lower electronic states (81 atoms): 445 s on 16 vCPUs (AMD EPYC 9755).", "HSE06-D3(BJ) single points on 2 structures in the DFT code, with a search for lower electronic states (81 atoms): 52 s on one H100.", "single points of a molecule or a capped cluster in HSE06-D3(BJ), ωB97M-V, r²SCAN+rVV10, in a triple-zeta basis, in the DFT code, 3 runs (1 to 26 atoms): 4 to 830 s each on 8 vCPUs (AMD EPYC, Intel Xeon).", "search for open lines to the bond with the learned potential PET-MAD and D3(BJ) (81 atoms): 328 s on 16 vCPUs (Intel Xeon).", "r²SCAN+rVV10 search for a direct attack in the DFT code, with the learned potential PET-MAD choosing the steps, 2 runs (81 atoms): 3,435 to 3,941 s each on 16 vCPUs (Intel Xeon).", "search for an intact product with the learned potential PET-MAD and D3(BJ) (81 atoms): 254 s on 16 vCPUs (AMD EPYC)."]}